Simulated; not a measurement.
{"formula": "Sc3IrGa2", "space_group": "P4/mmm", "property": "plasma frequency and Fermi velocity", "method": {"name": "r²SCAN", "program": "The DFT code and BoltzTraP2 26.3.1", "known_error": "In our tests on 28 metals, its plasma frequencies missed the measured ones by 13% in the median and were mostly too high, most of all in the magnets Fe and FeSn, at 1.7 and 2.6 times the measured."}, "notes": ["BoltzTraP2 interpolated the bands from 192 irreducible k-points. The sums over the Fermi surface are at 300 K, without spin–orbit coupling. The plasma frequency is Drude's, unscreened. All electrons are taken to have one mean free path λ, which isn't calculated. Correlations that make electrons heavier are left out."], "structure": {"cell": {"a": 3.308, "c": 9.836}, "sites": [["Sc", "1a", 0, 0, 0], ["Sc", "2g", 0, 0, 0.3438], ["Ir", "1d", 0.5, 0.5, 0.5], ["Ga", "2h", 0.5, 0.5, 0.172]], "relaxed_in": "r²SCAN", "starting_structure": "a calculated one from the Alexandria database"}, "values": {"plasma_frequency_eV": 3.89, "rms_fermi_velocity_1e5_m_per_s": 5.15, "resistivity_times_mean_free_path_1e-16_ohm_m2": 17.2, "lowest_plasma_frequency_eV": 3.41, "highest_plasma_frequency_eV": 4.1, "resistivity_times_mean_free_path_along_best_axis_1e-16_ohm_m2": 15.7, "resistivity_times_mean_free_path_along_worst_axis_1e-16_ohm_m2": 21.1}, "ground_state": {"method": "r²SCAN", "program": "dft", "energy_above_hull_meV_per_atom": 22, "magnetic_order": "none"}, "notes_on_the_results": {"notes": ["The plasma frequency is 4.10 eV in the ab plane and 3.41 along c, with a root mean square of 3.89. On their own k-mesh, these sums have 0.39 states per eV and atom at the Fermi level.", "The resistivity times λ is 15.7 × 10⁻¹⁶ Ω m² in the ab plane and 21.1 along c, with a harmonic mean of 17.2."]}, "run_times": {"this_property": ["r²SCAN single point with band energies, 3 runs (6 atoms, 392 k-points): from 11 s (bands at 84 k-points) to 22 s (bands at 320 k-points) on 4 vCPUs (AMD EPYC), summing to 49 s.", "BoltzTraP2, band interpolation and Boltzmann transport, 2 runs (6 atoms): 7 s (7 bands, 192 irreducible k-points) and 8 s (6 bands, 84 irreducible k-points) on 4 vCPUs (AMD EPYC).", "Together these used 4.3 vCPU-minutes."]}}